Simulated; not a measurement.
{"formula": "C6H2N3O7Tl", "space_group": "P2_1/c", "property": "relaxed structure and formation energy", "method": {"name": "r²SCAN+rVV10", "program": "our DFT code", "known_error": "On molecular and organic crystals with hydrogen in our tests, none with a Hubbard U, it put 14 formation energies 0.1 eV per atom below their measured enthalpies, and made volumes 5% too small, on average. Its competing phases and elements may have used any of our builds. Put on one zero, their energies agreed within 0.13 meV per atom in nine of ten, but about one magnetic run in fifty ended in another state."}, "notes": ["The values with spin–orbit coupling rest on a further run, with no atom moved. All the others leave it out. In our tests on six compounds, our DFT code and VASP differed by 0.01 eV per atom on average in the coupling's effect on the formation energy.", "The hull is built from a list of measured and predicted phases of these elements, in the same method. Most of those were relaxed by a learned potential and then loosely by DFT, which in a few left the potential's cell as it was.", "Without spin–orbit coupling, which lowers free atoms of Tl, Pb, Bi and Po, the cohesive energy is too high.", "An organic compound can lie far above the hull and still keep, since its bonds change only over high barriers.", "The groups are judged by their atoms' distances, and leave out bonds to metals.", "A label such as C1 counts that element's sites, in the structure's order.", "The formation energy is relative to hcp Tl, graphite, O₂ molecules, N₂ molecules and H₂ molecules.", "Our list of phases has no other structure of this formula, so none was compared.", "The gap in r²SCAN+rVV10 is typically 20 to 30% too narrow, by our tests."], "caution": "Some of these results are doubtful; see the notes after them.", "structure": {"cell": {"a": 3.69, "b": 15.983, "c": 14.867, "beta": 87.6}, "sites": [["Tl", "4e", 0.022, 0.0337, 0.1851], ["C", "4e", 0.2694, 0.6466, 0.9563], ["C", "4e", 0.272, 0.7154, 0.9004], ["C", "4e", 0.3905, 0.6545, 0.0432], ["C", "4e", 0.4165, 0.7035, 0.4257], ["C", "4e", 0.4817, 0.2017, 0.9807], ["C", "4e", 0.5049, 0.731, 0.0765], ["O", "4e", 0.0543, 0.7353, 0.2663], ["O", "4e", 0.0282, 0.6316, 0.7926], ["O", "4e", 0.1825, 0.0748, 0.9877], ["O", "4e", 0.2388, 0.5184, 0.0773], ["O", "4e", 0.4453, 0.6415, 0.3754], ["O", "4e", 0.4811, 0.1082, 0.8643], ["O", "4e", 0.5191, 0.5914, 0.1761], ["N", "4e", 0.1122, 0.7032, 0.8133], ["N", "4e", 0.3829, 0.5832, 0.1017], ["N", "4e", 0.3741, 0.1231, 0.9423], ["H", "4e", 0.1691, 0.5874, 0.9327], ["H", "4e", 0.4144, 0.237, 0.3545]], "relaxed_in": "r²SCAN+rVV10", "before_relaxation": {"source": "a measured one from the Crystallography Open Database", "space_group": "P2_1/c", "cell": {"a": 3.951, "b": 15.83, "c": 15.431, "beta": 91.06}, "sites": [["Tl", "4e", 0.0658, 0.0413, 0.1832], ["C", "4e", 0.253, 0.6496, 0.9605], ["C", "4e", 0.266, 0.7177, 0.9055], ["C", "4e", 0.363, 0.6589, 0.0444], ["C", "4e", 0.401, 0.7005, 0.4293], ["C", "4e", 0.4892, 0.1994, 0.981], ["C", "4e", 0.49, 0.7337, 0.0768], ["O", "4e", 0.001, 0.7364, 0.2786], ["O", "4e", 0.152, 0.6358, 0.7862], ["O", "4e", 0.168, 0.076, 0.9883], ["O", "4e", 0.221, 0.5207, 0.0786], ["O", "4e", 0.4229, 0.6377, 0.3799], ["O", "4e", 0.436, 0.1004, 0.8705], ["O", "4e", 0.46, 0.5939, 0.1764], ["N", "4e", 0.133, 0.7056, 0.8168], ["N", "4e", 0.349, 0.5869, 0.104], ["N", "4e", 0.356, 0.1195, 0.9446], ["H", "4e", 0.16, 0.608, 0.951], ["H", "4e", 0.35, 0.24, 0.361]]}}, "values": {"formation_energy_eV_per_atom": -0.222, "energy_above_hull_meV_per_atom": 659, "cohesive_energy_eV_per_atom": 4.83, "band_gap_eV": 2.07, "gap_is_direct": false, "least_direct_gap_eV": 2.13, "density_g_per_cm3": 3.28, "volume_Å3_per_atom": 11.53, "magnetic_order": "none", "formation_energy_with_spin_orbit_eV_per_atom": -0.212, "band_gap_with_spin_orbit_eV": 2.07, "least_direct_gap_with_spin_orbit_eV": 2.12, "covalent_groups_of_non_metals_per_formula_unit": {"C6H2N3O7": 1}, "dimensions_of_bonding": 3, "is_polar": false, "nearest_neighbours_Å": {"C–H": 1.08, "O–N": 1.23, "C–O": 1.24, "C–C": 1.37, "Tl–O": 2.62}, "neighbours": {"Tl": "8 O at 2.62 to 3.09 Å [1 more O at 3.21 Å]", "C1 and C6": "1 H at 1.08 Å and 2 C at 1.37 to 1.39 Å (C–C–C 118 to 120°)", "C2, C3 and C5": "2 C at 1.37 to 1.46 Å and 1 N at 1.43 to 1.46 Å", "C4": "1 O at 1.24 Å and 2 C at 1.46 Å", "O1 and O4": "1 N at 1.23 Å", "O2 and O3": "1 N at 1.23 Å and 1 Tl at 3.04 to 3.09 Å (N–O–Tl 139 to 159°)", "O5": "1 C at 1.24 Å and 2 Tl at 2.62 and 2.74 Å", "O6 and O7": "1 N at 1.23 to 1.24 Å and 2 Tl at 2.88 to 3.04 Å", "N1, N2 and N3": "2 O at 1.23 to 1.24 Å (123° apart) and 1 C at 1.43 to 1.46 Å", "H1 and H2": "1 C at 1.08 Å"}, "shortest_distances_of_other_pairs_Å": {"Tl–Tl": 3.69}, "lowest_mixture_of_other_formulas": [{"formula": "TlHCO3", "space_group": "P-1", "share_of_atoms": 0.316, "formation_energy_eV_per_atom": -1.263, "structure_is_by_analogy": true}, {"formula": "CO2", "space_group": "Pa-3", "share_of_atoms": 0.237, "formation_energy_eV_per_atom": -1.384, "structure_is_from": "the Materials Project"}, {"formula": "C3H3O3N3", "space_group": "C2/c", "share_of_atoms": 0.21, "formation_energy_eV_per_atom": -0.711, "structure_is_from": "the Materials Project"}, {"formula": "C", "share_of_atoms": 0.132}, {"formula": "N2", "space_group": "P4_2/mnm", "share_of_atoms": 0.105, "formation_energy_eV_per_atom": -0.047, "structure_is_from": "the Materials Project"}], "energy_above_that_mixture_meV_per_atom": 659}, "measured": ["The calculation began from the structure of COD 2101199 (doi:10.1107/S0108768194001746).", "Measured: volume 12.70 Å³/atom (diffraction)."], "notes_on_the_results": {"notes": ["DFT reaches this structure both by itself and after a learned potential has taken the relaxation's first steps. No distortion of lower symmetry was looked for, except any that an order of spins or orbitals brings, so the crystal may be unstable against one.", "The crystal's relaxation moved far from the starting structure.", "Its volume ends 9% smaller and its cell's a ends 7% shorter than in the measured structure from which it began.", "Through its 8 O, Tl shares faces with 2 Tl. That count leaves out C and N.", "No moments survive from a start with parallel spins.", "The band gap is indirect, from the zone-boundary point k = (0, 0.5, 0) to the zone-boundary point k = (0.5, 0, 0). The least direct gap lies at the zone-boundary point k = (0.5, 0, 0). Here k is in the reciprocal axes of the conventional cell."]}, "run_times": {"relaxation_and_ground_state": ["The learned potential PET-MAD, first guess at the structure, which DFT may not use (76 atoms): 37 s on 4 vCPUs (Intel Xeon).", "Our DFT code, r²SCAN+rVV10 single point, 3 runs (76 atoms): from 9 s (8 k-points) to 21 s (12 k-points, spin-polarised) on 16 vCPUs (AMD EPYC), summing to 50 s.", "Our DFT code, r²SCAN+rVV10 relaxation, 5 runs (76 atoms): from 15 s (12 k-points, 2 steps) to 41 s (12 k-points, 12 steps) on 16 vCPUs (AMD EPYC), summing to 2.4 min.", "Our DFT code, r²SCAN+rVV10 single point with band energies, 2 runs (76 atoms, 12 k-points): 16 s (bands at 10 k-points) and 22 s (bands at 29 k-points) on 16 vCPUs (AMD EPYC).", "Our DFT code, r²SCAN+rVV10+SOC single point with band energies (76 atoms, 8 k-points, bands at 13 k-points): 45 s on 16 vCPUs (AMD EPYC).", "Together these used 76 vCPU-minutes."]}}